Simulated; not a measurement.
{"formula": "CdO", "space_group": "P6_3mc", "property": "a calculation that gave no result", "of": {"calculation": "the electrons' response", "settings": {"functional": "hse06"}}, "method": {"name": "the electrons' response in HSE06, for the crystal as relaxed in r²SCAN", "program": "dft"}, "notes": ["The remaining notes are on the crystal's structure and ground state.", "The gap of an oxide of Zn, Cd, In or tetravalent Sn in r²SCAN is often half the real one."], "caution": "The crystal's structure or ground state is in some doubt; see the notes after the results.", "structure": {"cell": {"a": 3.652, "c": 5.626}, "sites": [["Cd", "2b", "1/3", "2/3", 0], ["O", "2b", "1/3", "2/3", 0.3947]], "relaxed_in": "r²SCAN", "starting_structure": "a calculated one from the Open Quantum Materials Database"}, "ground_state": {"method": "r²SCAN", "program": "dft", "energy_above_hull_meV_per_atom": 78, "magnetic_order": "none"}, "notes_on_the_results": {"notes": ["The hybrid's run starts from a semilocal one with whole bands filled, and that did not reach self-consistency, as can happen where it has no gap.", "The remaining notes are on the crystal's structure and ground state.", "The crystal's relaxation began in space group Cmc2_1 with 4 atoms in the primitive cell, and ended within 0.03 Å of the higher symmetry of space group P6_3mc.", "Started from a learned potential's guess instead, DFT relaxes the crystal into another form, with space group P6_3/mmc and 15.32 Å³ per atom, which is 30 meV per atom lower.", "The crystal lies 78 meV per atom above another structure of this formula, a measured one (COD 9006671) in space group Fm-3m."]}, "run_times": {"this_calculation": ["HSE06 single point (4 atoms, 144 k-points): 8 s on 16 vCPUs (AMD EPYC).", "HSE06 DFPT permittivity and Born charges with their ground state, with its SCF unconverged, 2 runs (4 atoms, 144 k-points): 8 to 11 s each on 16 vCPUs (AMD EPYC).", "Together these used 7.2 vCPU-minutes."]}}